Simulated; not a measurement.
{"material": "In(101) on NaTaO₃(120) (orthorhombic perovskite structure)", "family": "metal films on oxides and halides", "design": {"metal": "In(101)", "substrate": "NaTaO3(120)"}, "interface": "In(101) on NaTaO₃(120) (orthorhombic perovskite structure)", "metal_structure": "body-centred tetragonal", "model": "A clean film on a clean face, at 0 K. It is strained to a common cell with at least six of its atoms to a layer, and never to a smaller one or a multiple of that, even where the two lattices match, so it usually meets the face at many different sites. The work of adhesion is the work to part them, or twice the metal's surface energy if that is less. The contact angle follows from it by the Young–Dupré equation.", "method": "r²SCAN+rVV10 with PAW at 450 eV, in the DFT code. The learned potential PET-MAD searched for the face's reconstruction and the film's placing, and DFT relaxed the lowest that it found, with the ceramic's lower half held and the film's outer layers rigid. There is no dipole correction. Each material's crystal and surface energy, and an insulator's band edges, were calculated once beforehand, and aren't among this design's timed runs.", "check_against_measurements": {"summary": "The work of adhesion was compared with published wetting, mostly read at second hand (Harding 1970, Ogino 1973, Li 1992, Gladkikh 2015, and others). Nearly all is of liquid drops, whose works were divided by 0.78, the median ratio of the liquids' measured tensions to the calculated surface energies. On 46 pairs, changes were 0.73 J/m² off, against 0.84 for predicting none, but changes of substrate alone were no better than predicting none, and Fe, Co and Ni on silica came out about 1 J/m² too low. So the least change is supported only for a change of metal. A single contact angle, fitted to all pairs, does better, at 0.60. Pairs that reacted in the laboratory were left out, though some are allowed here, such as Ti on MgO. The angle was not scored, and the height and the barrier are unchecked. Three pairs that were found later, on Y₂O₃ and BaTiO₃, were missed by 0.4 to 0.6 J/m², and leave those figures nearly as they are. Only 16 of the listed crystals were compared, so the rest are unchecked, as are films of Sb, Bi and compounds.", "properties": {"work of adhesion": {"bar": "missed, with an error in a change of 0.73 J/m² where at most 0.45 was allowed, and 73% of signs right where 80% were needed", "least_change_taken_as_resolved": "0.8 J/m²"}}, "failed": {"a work of adhesion's change between two substrates": "an error in a change of 0.68 J/m², against a bar of 0.45 and 0.60 for predicting no change"}}, "warnings": ["A barrier below about 1 eV may be no barrier at all, since r²SCAN's Fermi level stops near its own conduction edge, which lies up to 0.8 eV below HSE06's.", "There is no Hubbard U, and no spin unless the metal is a magnet, so electrons that pass to the oxide's cations are poorly described."], "caution": "Some of these results are doubtful; see the notes after them.", "work_of_adhesion_J_per_m2": 0.36, "work_to_part_J_per_m2": 0.36, "work_to_part_before_sides_relax_J_per_m2": 0.43, "work_to_part_by_PET_MAD_J_per_m2": 0.26, "given_back_as_sides_relax_J_per_m2": {"film": 0.05, "ceramic": 0.03}, "contact_angle_degrees": 108, "metal_surface_energy_J_per_m2": 0.52, "ceramic_surface_energy_mean_of_both_faces_J_per_m2": 1.39, "first_layer_above_highest_ceramic_atom_angstrom": 2.32, "first_layer_to_nearest_ceramic_atom": {"In–O": {"least_angstrom": 2.35, "mean_angstrom": 3.46, "film_atoms": 8, "film_atoms_near_the_least": 2, "near_means_within_angstrom": 0.35}, "In–Na": {"least_angstrom": 3.32, "mean_angstrom": 3.99, "film_atoms": 8, "film_atoms_near_the_least": 3, "near_means_within_angstrom": 0.35}, "In–Ta": {"least_angstrom": 3.97, "mean_angstrom": 4.54, "film_atoms": 8, "film_atoms_near_the_least": 2, "near_means_within_angstrom": 0.35}}, "in_the_top_angstrom_of_a_cell_of_the_bare_face": "2 O and 2 Na", "area_angstrom2": 73.1, "film_principal_strains": [0.0122, -0.0492], "angle_as_laid_between_film_shortest_in_plane_bond_and_face_shortest_repeat_degrees": 31.8, "k_mesh": [5, 2, 1], "electron_barrier_with_HSE06_edges_eV": -0.05, "ceramic_HSE06_gap_on_its_mesh_eV": 4.28, "barrier_range_over_the_middle_atoms_eV": 0.56, "barrier_definition": "The bulk's HSE06 conduction edge, lined up on the electrostatic potential at the slab's middle atoms, less the slab's r²SCAN+rVV10 Fermi level. The range is the span of those atoms' line-ups. That span is between single sites of a thin, relaxed slab, and isn't the mean's error. In 173 test designs the innermost atoms alone moved the mean by at most about 0.25 eV.", "bulk_HSE06_and_r2SCAN_edges_seconds_on_16_CPUs": 293, "crystals": ["NaTaO₃ is indexed in Pnma, with a = 5.504 Å, b = 7.742 Å, c = 5.435 Å, as DFT relaxed it. It started from the Crystallography Open Database's entry 2310716, which PET-MAD relaxed first."], "structure_relaxed_by_PET_MAD": {"cell_angstrom": [[0.0, 5.435, 0.0], [-13.458, 0.0, 0.0], [0.0, 0.0, 32.443]], "elements": ["O", "O", "Na", "O", "Ta", "Ta", "O", "Na", "O", "O", "O", "O", "Na", "O", "Ta", "Ta", "O", "Na", "O", "O", "O", "O", "Na", "O", "Ta", "Ta", "O", "Na", "O", "O", "O", "O", "Na", "O", "Ta", "Ta", "O", "Na", "O", "O", "O", "O", "Na", "O", "Ta", "Ta", "O", "Na", "O", "O", "O", "O", "Na", "O", "Ta", "Ta", "O", "Na", "O", "O", "In", "In", "In", "In", "In", "In", "In", "In", "In", "In", "In", "In", "In", "In", "In", "In", "In", "In", "In", "In", "In", "In", "In", "In", "In", "In", "In", "In", "In", "In", "In", "In"], "positions_angstrom": [[-0.742, 2.778, 5.554], [-7.505, 2.394, 5.5], [-2.934, 2.764, 6.199], [-9.87, 4.863, 6.743], [-6.6, 2.755, 6.979], [-13.196, 2.761, 7.012], [-3.122, 0.544, 6.775], [-9.676, 2.643, 6.118], [-5.266, 4.085, 6.868], [-11.685, 1.618, 7.057], [-12.685, 4.512, 7.476], [-5.806, 1.216, 7.7], [-1.227, 0.015, 8.257], [-7.878, 3.179, 8.258], [-4.254, 5.406, 8.034], [-10.954, 5.404, 8.044], [-0.876, 2.278, 8.396], [-7.748, 0.028, 8.475], [-3.192, 3.898, 8.657], [-9.702, 1.158, 8.953], [-10.445, 3.878, 9.247], [-3.39, 1.219, 9.373], [-12.334, 2.703, 10.043], [-5.603, 4.974, 9.793], [-2.276, 2.718, 9.986], [-9.039, 2.717, 9.982], [-12.241, 0.422, 9.888], [-5.39, 2.648, 10.107], [-1.087, 4.294, 10.298], [-7.465, 1.576, 10.545], [-8.138, 4.285, 10.83], [-1.109, 1.541, 11.035], [-10.213, 5.385, 11.203], [-3.352, 3.132, 11.467], [-13.344, 0.012, 11.316], [-6.582, 5.429, 11.32], [-9.999, 2.275, 11.553], [-3.298, 5.422, 11.278], [-12.202, 3.956, 11.972], [-5.183, 1.176, 12.102], [-5.893, 3.91, 12.412], [-12.438, 1.197, 12.667], [-7.866, 2.749, 12.824], [-1.258, 4.993, 12.986], [-11.372, 2.699, 13.268], [-4.66, 2.681, 13.268], [-7.766, 0.464, 13.104], [-0.96, 2.725, 13.032], [-9.773, 3.902, 13.724], [-2.918, 1.767, 13.902], [-3.864, 4.344, 14.274], [-10.356, 1.313, 14.439], [-5.858, 5.377, 15.151], [-12.467, 3.244, 14.577], [-9.013, 0.032, 14.383], [-2.382, 0.039, 14.356], [-5.709, 2.185, 14.62], [-12.577, 0.071, 15.044], [-8.061, 5.212, 15.915], [-1.348, 0.033, 15.854], [-6.224, 2.665, 18.456], [-7.964, 5.372, 18.205], [-9.561, 2.674, 18.637], [-11.309, 5.43, 18.577], [-12.957, 2.732, 18.415], [-14.682, 5.454, 18.156], [-16.27, 2.721, 18.646], [-4.557, 5.412, 18.581], [-6.222, 6.261, 21.244], [-7.847, 3.557, 21.256], [-9.522, 6.23, 21.278], [-11.264, 3.549, 21.249], [-12.955, 6.28, 21.238], [-14.566, 3.572, 21.251], [-16.247, 6.237, 21.272], [-4.531, 3.542, 21.256], [-6.104, 6.369, 24.244], [-7.786, 3.651, 24.244], [-9.468, 6.369, 24.244], [-11.151, 3.651, 24.244], [-12.833, 6.369, 24.244], [-14.515, 3.651, 24.244], [-16.198, 6.369, 24.244], [-17.88, 3.651, 24.244], [-7.95, 1.752, 26.944], [-9.632, 4.469, 26.944], [-11.314, 1.752, 26.944], [-12.996, 4.469, 26.944], [-14.679, 1.752, 26.944], [-16.361, 4.469, 26.944], [-18.043, 1.752, 26.944], [-6.268, 4.469, 26.944]]}, "structure_relaxed_by_DFT": {"cell_angstrom": [[0.0, 5.435, 0.0], [-13.458, 0.0, 0.0], [0.0, 0.0, 32.443]], "elements": ["O", "O", "Na", "O", "Ta", "Ta", "O", "Na", "O", "O", "O", "O", "Na", "O", "Ta", "Ta", "O", "Na", "O", "O", "O", "O", "Na", "O", "Ta", "Ta", "O", "Na", "O", "O", "O", "O", "Na", "O", "Ta", "Ta", "O", "Na", "O", "O", "O", "O", "Na", "O", "Ta", "Ta", "O", "Na", "O", "O", "O", "O", "Na", "O", "Ta", "Ta", "O", "Na", "O", "O", "In", "In", "In", "In", "In", "In", "In", "In", "In", "In", "In", "In", "In", "In", "In", "In", "In", "In", "In", "In", "In", "In", "In", "In", "In", "In", "In", "In", "In", "In", "In", "In"], "positions_angstrom": [[-0.742, 2.778, 5.554], [-7.505, 2.394, 5.5], [-2.934, 2.764, 6.199], [-9.87, 4.863, 6.743], [-6.6, 2.755, 6.979], [-13.196, 2.761, 7.012], [-3.122, 0.544, 6.775], [-9.676, 2.643, 6.118], [-5.266, 4.085, 6.868], [-11.685, 1.618, 7.057], [-12.685, 4.512, 7.476], [-5.806, 1.216, 7.7], [-1.227, 0.015, 8.257], [-7.878, 3.179, 8.258], [-4.254, 5.406, 8.034], [-10.954, 5.404, 8.044], [-0.876, 2.278, 8.396], [-7.748, 0.028, 8.475], [-3.192, 3.898, 8.657], [-9.702, 1.158, 8.953], [-10.445, 3.878, 9.247], [-3.39, 1.219, 9.373], [-12.334, 2.703, 10.043], [-5.603, 4.974, 9.793], [-2.276, 2.718, 9.986], [-9.039, 2.717, 9.982], [-12.241, 0.422, 9.888], [-5.39, 2.648, 10.107], [-1.087, 4.294, 10.298], [-7.465, 1.576, 10.545], [-8.151, 4.292, 10.797], [-1.102, 1.554, 11.024], [-10.228, 5.368, 11.24], [-3.367, 3.134, 11.441], [-13.341, 0.007, 11.327], [-6.58, 5.429, 11.327], [-10.006, 2.273, 11.531], [-3.271, 5.422, 11.293], [-12.25, 3.926, 11.946], [-5.17, 1.152, 12.081], [-5.907, 3.876, 12.357], [-12.389, 1.164, 12.649], [-7.888, 2.762, 12.867], [-1.287, 5.018, 12.959], [-11.382, 2.703, 13.276], [-4.676, 2.677, 13.265], [-7.742, 0.453, 13.075], [-0.965, 2.728, 13.057], [-9.881, 4.045, 13.612], [-2.95, 1.763, 13.889], [-3.89, 4.32, 14.223], [-10.241, 1.478, 14.43], [-5.866, 5.39, 15.175], [-12.54, 3.2, 14.541], [-9.006, 0.076, 14.364], [-2.41, 0.032, 14.355], [-5.796, 2.195, 14.558], [-12.608, -0.02, 15.167], [-8.053, 5.128, 15.85], [-1.356, 0.008, 15.82], [-6.252, 2.602, 18.136], [-7.957, 5.306, 18.189], [-9.648, 2.595, 18.173], [-11.286, 5.322, 18.216], [-12.987, 2.637, 18.142], [-14.688, 5.349, 18.174], [-16.379, 2.631, 18.148], [-4.548, 5.329, 18.217], [-6.273, 6.26, 20.899], [-7.961, 3.531, 20.908], [-9.644, 6.253, 20.905], [-11.33, 3.538, 20.875], [-13.013, 6.263, 20.899], [-14.697, 3.544, 20.91], [-16.364, 6.268, 20.894], [-4.593, 3.54, 20.87], [-6.13, 6.372, 23.876], [-7.812, 3.654, 23.876], [-9.494, 6.372, 23.876], [-11.177, 3.654, 23.876], [-12.859, 6.372, 23.876], [-14.541, 3.654, 23.876], [-16.224, 6.372, 23.876], [-17.906, 3.654, 23.876], [-7.976, 1.755, 26.575], [-9.658, 4.472, 26.575], [-11.34, 1.755, 26.575], [-13.022, 4.472, 26.575], [-14.705, 1.755, 26.575], [-16.387, 4.472, 26.575], [-18.069, 1.755, 26.575], [-6.294, 4.472, 26.575]]}, "notes_on_the_results": {"known_limit": "The size of a negative barrier is unsure. Such a value says only that this method finds no barrier, with r²SCAN+rVV10's Fermi level above even HSE06's bulk conduction edge. Electrons can then enter the ceramic and bend its bands over 1 to 3 nm, so the value depends on the depth at which it's read, which here is the middle of a thin slab. On TiO₂ and titanates, and less so on NaTaO₃ and WO₃, a negative value may come more from the line-up than from bending, as it depends on which atoms place the edge. Which atoms place the edge correctly wasn't established."}, "run_times": ["search of a film's placings with PET-MAD (92 atoms): 120 s on 16 vCPUs (AMD EPYC).", "r²SCAN+rVV10 relaxation of a slab, 5 runs (32 to 92 atoms): 44 to 309 s each on 16 vCPUs (AMD EPYC).", "r²SCAN+rVV10 levels of a slab (92 atoms): 59 s on 16 vCPUs (AMD EPYC)."]}